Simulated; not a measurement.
{"formula": "C8H9N5O2S", "space_group": "P-1", "property": "spin–orbit splittings at the band edges", "method": {"name": "r²SCAN with spin–orbit coupling", "program": "dft", "known_error": "In our tests on 11 semiconductors with no atom heavier than tellurium, r²SCAN's split-off energies were typically 5% under the measured ones (in Carrier and Wei, arXiv:cond-mat/0403409), while its gaps are usually too narrow, and its spin splittings have had only one test against measurement (Sakano et al., arXiv:1205.3005)."}, "notes": ["The bands, and so the gap, were made self-consistent with spin–orbit coupling, with no atom moved.", "The crystal has an inversion, which with time reversal keeps every level twofold, so no band's spins are split.", "Coordinates of k are in the reciprocal axes of the conventional cell.", "The remaining notes are on the crystal's structure and ground state.", "In a crystal of molecules, the gap in r²SCAN+rVV10 was typically 35 to 45% narrower than by G₀W₀ in our tests."], "structure": {"cell": {"a": 6.605, "b": 7.157, "c": 11.266, "alpha": 91.87, "beta": 94.04, "gamma": 110.75}, "sites": [["C", "2i", 0.0609, 0.2784, 0.4603], ["C", "2i", 0.0397, 0.8093, 0.7488], ["C", "2i", 0.0804, 0.738, 0.6394], ["C", "2i", 0.1421, 0.1383, 0.2416], ["C", "2i", 0.2446, 0.2251, 0.453], ["C", "2i", 0.2826, 0.1559, 0.3428], ["C", "2i", 0.3949, 0.2435, 0.5622], ["C", "2i", 0.4343, 0.217, 0.8751], ["H", "2i", 0.0291, 0.3325, 0.5454], ["H", "2i", 0.177, 0.0859, 0.1569], ["H", "2i", 0.1516, 0.1797, 0.9512], ["H", "2i", 0.2202, 0.6932, 0.6341], ["H", "2i", 0.3056, 0.4239, 0.9206], ["H", "2i", 0.311, 0.141, 0.6277], ["H", "2i", 0.4509, 0.3947, 0.605], ["H", "2i", 0.4235, 0.1139, 0.3341], ["H", "2i", 0.463, 0.7916, 0.4584], ["O", "2i", 0.1229, 0.8609, 0.9792], ["O", "2i", 0.3057, 0.674, 0.8665], ["N", "2i", 0.1055, 0.6849, 0.2462], ["N", "2i", 0.2444, 0.6676, 0.2007], ["N", "2i", 0.2863, 0.2766, 0.9194], ["N", "2i", 0.3831, 0.6215, 0.1514], ["N", "2i", 0.4332, 0.0348, 0.8529], ["S", "2i", 0.2279, 0.8384, 0.8735]], "relaxed_in": "r²SCAN+rVV10", "starting_structure": "a measured one from the Crystallography Open Database"}, "values": {"r²SCAN_gap_without_the_coupling_eV": 3.81, "r²SCAN_gap_with_the_coupling_eV": 3.81, "valence_top_at": "zone-boundary point k = (0.5, 0, −0.5)", "conduction_bottom_at": "zone-boundary point k = (0.5, 0, −0.5)", "valence_spin_splitting_meV": 0, "valence_spin_splitting_coefficient_α_eV_Å": 0, "conduction_spin_splitting_meV": 0, "conduction_spin_splitting_coefficient_α_eV_Å": 0}, "ground_state": {"method": "r²SCAN+rVV10", "program": "dft", "energy_above_hull_meV_per_atom": 288, "magnetic_order": "none"}, "notes_on_the_results": {"notes": ["Without the coupling, neither edge is a threefold level that lies clear of the other bands, so no split-off energy is given.", "The remaining notes are on the crystal's structure and ground state.", "Its volume ends 6% smaller than in the measured structure from which it began. The calculation leaves out thermal and zero-point expansion."]}, "run_times": {"this_property": ["r²SCAN single point, 2 runs (50 atoms): 10 s (18 k-points) and 15 s (90 k-points) on 16 vCPUs.", "r²SCAN single point with band energies, 2 runs (50 atoms, 18 k-points): 11 s (bands at 7 k-points) and 30 s (bands at 88 k-points) on 16 vCPUs (Intel Xeon).", "r²SCAN+SOC single point with band energies (50 atoms, 18 k-points, with a search for the band edges over many further k-points): 31 s on 16 vCPUs (Intel Xeon).", "Together these used 26 vCPU-minutes."]}}